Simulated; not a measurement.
{"formula": "C15H15F2NO3", "space_group": "P-1", "property": "relaxed structure and formation energy", "method": {"name": "r²SCAN+rVV10", "program": "dft", "known_error": "On molecular and organic crystals with hydrogen in our tests, none with a Hubbard U, it put 14 formation energies 0.1 eV per atom below their measured enthalpies, and made volumes 5% too small, on average. Its competing phases and elements may have used any of our builds. Put on one zero, their energies agreed within 0.13 meV per atom in nine of ten, but about one magnetic run in fifty ended in another state."}, "notes": ["The hull is built from a list of measured and predicted phases of these elements, in the same method. Most of those were relaxed by a learned potential and then loosely by DFT, which in a few left the potential's cell as it was.", "The formation energy leaves out zero-point energy, which matters with so much hydrogen.", "The cohesive energy is relative to free atoms, and not to free molecules.", "An organic compound can lie far above the hull and still keep, since its bonds change only over high barriers.", "The groups are judged by their atoms' distances, and leave out bonds to metals.", "A label such as C1 counts that element's sites, in the structure's order.", "The formation energy is relative to graphite, H₂ molecules, O₂ molecules, N₂ molecules and F₂ molecules.", "Our list of phases has no other structure of this formula, so none was compared.", "In a crystal of molecules, the gap in r²SCAN+rVV10 was typically 35 to 45% narrower than by G₀W₀ in our tests."], "structure": {"cell": {"a": 8.218, "b": 8.925, "c": 9.886, "alpha": 69.04, "beta": 73.43, "gamma": 84.43}, "sites": [["C", "2i", 0.027, 0.1448, 0.2984], ["C", "2i", 0.031, 0.4111, 0.2676], ["C", "2i", 0.0489, 0.1248, 0.6493], ["C", "2i", 0.0779, -0.0099, 0.3064], ["C", "2i", 0.1438, 0.8122, 0.6679], ["C", "2i", 0.1563, 0.6361, 0.6918], ["C", "2i", 0.2172, 0.0805, 0.614], ["C", "2i", 0.2202, 0.8671, 1.0091], ["C", "2i", 0.2274, 0.5473, 0.8305], ["C", "2i", 0.2289, 0.3697, 0.8734], ["C", "2i", 0.2607, 0.5975, 0.5539], ["C", "2i", 0.2698, 0.9256, 0.6221], ["C", "2i", 0.3111, 0.2778, 0.2294], ["C", "2i", 0.3662, 0.2842, 0.8388], ["C", "2i", 0.3747, 0.1081, 0.8767], ["H", "2i", 0.0175, 0.2472, 0.6446], ["H", "2i", 0.0876, 0.8351, 0.0629], ["H", "2i", 0.112, 0.303, 0.9357], ["H", "2i", 0.1512, 0.5806, 0.9261], ["H", "2i", 0.2109, 0.9585, 0.2783], ["H", "2i", 0.2149, 0.6636, 0.4557], ["H", "2i", 0.2537, 0.4696, 0.574], ["H", "2i", 0.2945, 0.8165, 0.0901], ["H", "2i", 0.2694, 0.8273, 0.9131], ["H", "2i", 0.3502, 0.1726, 0.3113], ["H", "2i", 0.3485, 0.3873, 0.2379], ["H", "2i", 0.3718, 0.2726, 0.1175], ["H", "2i", 0.356, 0.593, 0.8019], ["H", "2i", 0.3934, 0.6306, 0.5281], ["H", "2i", 0.4035, 0.8967, 0.5933], ["O", "2i", 0.0857, 0.5433, 0.2436], ["O", "2i", 0.225, 0.0397, 0.9592], ["O", "2i", 0.4978, 0.9627, 0.1638], ["N", "2i", 0.1285, 0.2792, 0.26], ["F", "2i", 0.3388, 0.1946, 0.569], ["F", "2i", 0.4823, 0.6438, 0.239]], "relaxed_in": "r²SCAN+rVV10", "before_relaxation": {"source": "a measured one from the Crystallography Open Database", "space_group": "P-1", "cell": {"a": 8.543, "b": 9.05, "c": 10.357, "alpha": 69.66, "beta": 71.55, "gamma": 84.16}, "sites": [["C", "2i", 0.023, 0.1569, 0.297], ["C", "2i", 0.025, 0.4197, 0.2642], ["C", "2i", 0.0499, 0.1093, 0.6481], ["C", "2i", 0.0726, 0.0052, 0.3048], ["C", "2i", 0.1425, 0.8029, 0.6641], ["C", "2i", 0.1574, 0.6281, 0.6874], ["C", "2i", 0.2118, 0.0673, 0.6086], ["C", "2i", 0.2231, 0.8765, 0.9904], ["C", "2i", 0.2346, 0.5458, 0.8112], ["C", "2i", 0.2387, 0.3696, 0.8527], ["C", "2i", 0.2542, 0.5913, 0.5492], ["C", "2i", 0.2631, 0.9173, 0.6153], ["C", "2i", 0.2994, 0.2961, 0.2139], ["C", "2i", 0.3717, 0.2845, 0.8357], ["C", "2i", 0.3806, 0.1116, 0.8703], ["H", "2i", 0.0217, 0.2125, 0.6437], ["H", "2i", 0.1098, 0.8449, 0.019], ["H", "2i", 0.1379, 0.3163, 0.894], ["H", "2i", 0.1719, 0.5738, 0.8953], ["H", "2i", 0.1839, 0.9798, 0.2796], ["H", "2i", 0.209, 0.65, 0.4726], ["H", "2i", 0.246, 0.4806, 0.5666], ["H", "2i", 0.266, 0.8302, 0.071], ["H", "2i", 0.286, 0.8417, 0.9116], ["H", "2i", 0.3341, 0.25, 0.299], ["H", "2i", 0.338, 0.4033, 0.167], ["H", "2i", 0.3445, 0.237, 0.15], ["H", "2i", 0.3463, 0.5851, 0.7817], ["H", "2i", 0.368, 0.621, 0.522], ["H", "2i", 0.3746, 0.8933, 0.5882], ["O", "2i", 0.0764, 0.5516, 0.2363], ["O", "2i", 0.2334, 0.0455, 0.9457], ["O", "2i", 0.4949, 0.9572, 0.164], ["N", "2i", 0.1207, 0.2925, 0.2543], ["F", "2i", 0.3301, 0.1824, 0.5624], ["F", "2i", 0.4784, 0.6476, 0.2217]]}}, "values": {"formation_energy_eV_per_atom": -0.322, "energy_above_hull_meV_per_atom": 243, "cohesive_energy_eV_per_atom": 4.93, "band_gap_eV": 2.88, "gap_is_direct": false, "least_direct_gap_eV": 2.91, "density_g_per_cm3": 1.51, "volume_Å3_per_atom": 9.01, "magnetic_order": "none", "covalent_groups_of_non_metals_per_formula_unit": {"C15H15F2NO3": 1}, "dimensions_of_bonding": 0, "is_polar": false, "nearest_neighbours_Å": {"C–H": 1.08, "C–O": 1.21, "C–C": 1.33, "C–F": 1.35, "C–N": 1.37}, "neighbours": {"C1": "2 C at 1.38 and 1.40 Å and 1 N at 1.40 Å", "C2": "1 O at 1.22 Å, 1 N at 1.37 Å (O–C–N 125°) and 1 C at 1.54 Å", "C3, C4, C10 and C12": "1 H at 1.08 to 1.09 Å and 2 C at 1.33 to 1.49 Å (C–C–C 117 to 124°)", "C5": "3 C (1 at 1.38, 1 at 1.40 and 1 at 1.50 Å)", "C6": "4 C at 1.50 to 1.56 Å", "C7 and C14": "1 F at 1.35 to 1.36 Å and 2 C at 1.33 to 1.48 Å", "C8": "3 H (1 at 1.08 and 2 at 1.09 Å) and 1 O at 1.44 Å", "C9": "2 H at 1.09 and 1.10 Å (107° apart) and 2 C at 1.49 and 1.56 Å (C–C–C 114°)", "C11": "3 H at 1.09 Å and 1 C at 1.52 Å", "C13": "3 H at 1.09 Å and 1 N at 1.44 Å", "C15": "2 O at 1.21 and 1.33 Å (125° apart) and 1 C at 1.48 Å", "H1, H2, H3, H4, H5, H6, H7, H8, H9, H10, H11, H12, H13, H14 and H15": "1 C at 1.08 to 1.10 Å", "O1 and O3": "1 C at 1.21 to 1.22 Å", "O2": "2 C at 1.33 and 1.44 Å (116° apart)", "N": "3 C (1 at 1.37, 1 at 1.40 and 1 at 1.44 Å)", "F1 and F2": "1 C at 1.35 to 1.36 Å"}, "lowest_mixture_of_other_formulas": [{"formula": "C", "share_of_atoms": 0.389}, {"formula": "H2O", "space_group": "R-3", "share_of_atoms": 0.25, "formation_energy_eV_per_atom": -1.067, "structure_is_from": "the Materials Project"}, {"formula": "NH4HF2", "space_group": "Pmna", "share_of_atoms": 0.222, "formation_energy_eV_per_atom": -1.183, "structure_is_from": "the Materials Project"}, {"formula": "CH4", "space_group": "I-43m", "share_of_atoms": 0.139, "formation_energy_eV_per_atom": -0.258, "structure_is_from": "the Materials Project"}], "energy_above_that_mixture_meV_per_atom": 243}, "measured": ["Measured at 301 K: a = 8.543 Å, b = 9.050 Å, c = 10.357 Å, α = 69.66°, β = 71.55° and γ = 84.16° (Sharma et al., Chemical communications (Cambridge, England), 2023; COD 7131810). The relaxed volume is 8.9% smaller. In the measured cell, the relaxed fractional coordinates put every atom but H within 0.23 Å of its measured place, and every H within 0.73 Å. A measured place of H is often rough, above all where it was found with X-rays, which hardly see H and put it too near the atom that it is bonded to."], "notes_on_the_results": {"notes": ["DFT reaches this structure both by itself and after a learned potential has taken the relaxation's first steps. No distortion of lower symmetry was looked for, except any that an order of spins or orbitals brings, so the crystal may be unstable against one.", "Its volume ends 9% smaller than in the measured structure from which it began. The calculation leaves out thermal and zero-point expansion.", "The strongest bonds, judged by their lengths, form separate C₁₅H₁₅O₃NF₂ groups, and the shortest contact between those is H–H at 2.14 Å. Between atoms other than H it is C–F at 2.95 Å.", "No moments survive from a start with parallel spins.", "The band gap is indirect, from the zone-boundary point k = (0.5, 0, 0.5) to the zone-boundary point k = (0.5, −0.5, 0). The least direct gap lies at the zone-boundary point k = (0.5, 0.5, 0.5). Here k is in the reciprocal axes of the conventional cell."]}, "run_times": {"relaxation_and_ground_state": ["The learned potential PET-MAD, first guess at the structure, which DFT may not use (72 atoms): 57 s on 4 vCPUs (AMD EPYC).", "r²SCAN+rVV10 single point, 2 runs (72 atoms, 12 k-points, spin-polarised): 15 to 17 s each on 16 vCPUs (AMD EPYC).", "r²SCAN+rVV10 relaxation, 4 runs (72 atoms): from 11 s (18 k-points, 2 steps) to 30 s (12 k-points, 16 steps) on 16 vCPUs (AMD EPYC), summing to 90 s.", "r²SCAN+rVV10 single point with band energies, 3 runs (72 atoms, 18 k-points): from 9 s (bands at 15 k-points) to 28 s (bands at 77 k-points) on 16 vCPUs (AMD EPYC), summing to 59 s.", "Together these used 52 vCPU-minutes."]}}